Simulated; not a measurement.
{"formula": "Sr2Ca(BO3)2", "space_group": "R-3m", "property": "point defect", "of": {"defect": "O vacancy"}, "method": {"name": "HSE06 supercell at one k-point, with the atoms held where r²SCAN left them after a search in PBEsol, and corrected for its size", "program": "VASP 6.6.1, with our DFT code for the band gap and the permittivities, and pydefect 0.10.1 for the correction", "known_error": "Seven anion vacancies' levels were 0.5 eV from measured ones on average."}, "notes": ["Charges from +2 to 0 were calculated, in a supercell of 66 atoms whose images lie 10.0 Å apart. There, at one mean-value k-point, away from Γ, VASP relaxed five defect structures with PBEsol, and then, with r²SCAN, the best at each charge that the defect held. A relaxation stops, often at its first step in the second functional, once it is predicted to gain under 4 meV more in the first or 8 meV in the second, and that gain is counted. One that runs out of steps may have up to 50 meV left. The size correction (after Kumagai and Oba) uses a static permittivity of 8.8 to 12.8 by axis.", "The remaining notes are on the crystal's structure and ground state.", "The gap in r²SCAN is typically 20 to 30% too narrow, by our tests."], "caution": "Some of these results are doubtful; see the notes after them.", "structure": {"cell": {"a": 5.293, "c": 17.506}, "sites": [["Sr", "6c", 0, 0, 0.2103], ["Ca", "3a", 0, 0, 0], ["B", "6c", 0, 0, 0.4224], ["O", "18h", 0.1504, 0.8496, 0.5773]], "relaxed_in": "r²SCAN", "starting_structure": "a calculated one from the Open Quantum Materials Database"}, "values": {"host_band_gap_eV": 5.22, "stable_charges": [2, 1, 0], "further_charges_may_be_stable": true, "transition_levels": [{"charges": "+2/+1", "above_valence_band_eV": 2.81, "below_conduction_band_eV": 2.41}, {"charges": "+1/0", "above_valence_band_eV": 3.04, "below_conduction_band_eV": 2.18}]}, "ground_state": {"method": "r²SCAN", "program": "our DFT code", "energy_above_hull_meV_per_atom": 30, "magnetic_order": "none"}, "notes_on_the_results": {"notes": ["The perfect crystal gains by a distortion that a defect or a carrier set off in another calculation, so it is probably unstable at 0 K, and these numbers are for the undistorted form.", "VASP then ran HSE06 on three of the defect's structures and on the perfect cell, with the atoms held. Those are the states that were stable in r²SCAN or might become so, and the hybrid hasn't tested any other charge. The valence-band top is the perfect cell's highest level, moved by r²SCAN's step from its k-point to the true top, and the gap of 5.2 eV is HSE06's by our DFT code.", "As the Fermi level rises through the gap, the defect's charge goes from +2 to +1, then 0. (+2/+1) lies 2.81 eV above the valence-band top and 2.41 eV below the conduction-band bottom. (+1/0) lies 3.04 eV above the valence-band top and 2.18 eV below the conduction-band bottom. No negative state was found to be stable in the gap.", "Counting from the valence-band top, the study from r²SCAN's energies, in the same gap, has (+2/+1) at 2.67 eV; (+1/0) at 3.05 eV.", "At a charge of +2, its nearest B (at first 1.38 Å away) moves about 0.15 Å outwards. At a charge of +1, with one unpaired electron and 81% of the atoms' spin on one B and two O, its nearest B (at first 1.38 Å away) moves about 0.05 Å inwards. At a charge of 0, its nearest B (at first 1.38 Å away) moves about 0.05 Å inwards.", "No run was made at a negative charge, since the search stops where PBEsol shows no level of the defect's own for more electrons, so such a state isn't ruled out.", "The charge +1 is stable by only 0.11 eV, which is within this method's error, so it may not be stable at all. HSE06 often makes so wide a gap too narrow, by a few tenths of an eV or, in the widest, by over 2 eV, so levels may lie further from one edge or both than is given, and one just inside the true gap may be missed.", "The remaining notes are on the crystal's structure and ground state.", "Another structure of this formula, one from OQMD in space group C2/m, lies 27 meV per atom below the crystal."]}, "run_times": {"this_property": ["Our DFT code, r²SCAN single point (11 atoms, 108 k-points): 6 s on 4 vCPUs (AMD EPYC).", "Our DFT code, HSE06 single point with band energies (11 atoms, 50 k-points, bands at 1 k-point): 22 s on 16 vCPUs (AMD EPYC).", "Our DFT code, r²SCAN single point with band energies (11 atoms, 196 k-points, bands at 4 k-points): 11 s on 4 vCPUs (AMD EPYC).", "Our DFT code, r²SCAN DFPT Γ-point phonons, permittivity and Born charges with their ground state (11 atoms, 108 k-points, further k-points of its own for the field's response): 19 s on 16 vCPUs (AMD EPYC).", "pydefect, finite-size charge corrections, 8 runs: 2 to 5 s each on 4 vCPUs, summing to 24 s.", "Its runs, timed or not, include those on the perfect crystal, and the semilocal search for the defect's structures."]}}